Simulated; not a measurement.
{"formula": "Zr4Au3", "space_group": "I4/mmm", "property": "optical response and colour of a metal", "method": {"name": "r²SCAN", "program": "dft", "known_error": "In our tests on 21 metals, its reflectance near 633 nm missed the measured one by 4 percentage points in the median, but by 19 to 28 in copper, TiN and AuAl₂, and in an earlier test by 38 in VN."}, "notes": ["The spectrum is that of independent particles, without local fields or spin–orbit coupling. The free electrons' damping isn't calculated, but taken as 0.1 eV. The transitions between bands are smeared by 0.1 eV, and their lifetimes, which would smooth peaks and dips, are left out.", "A reflectance is a flat surface's at normal incidence, and the colour is that of its mirror reflection in daylight. They and ε are means over polarisations. The film is free-standing and has that mean ε, and the sunlight is AM1.5G. The sphere is far smaller than the wavelength, and a value for a range is a mean over photon energy. The dip is the lowest clear local minimum from 390 to 750 nm, and its place is only rough.", "r²SCAN puts the filled d bands of Au too high, so any transitions from them begin too low, in a true metal by some tenths of an eV.", "The lowest plasmon is taken as the first energy at which ε₁ rises through zero with an ε₂ under 2, or under 5 if that zero is sharp. The strongest peak of energy loss can lie far higher. Over 8 eV ε₁ often grazes zero, so the plasmon can be many eV wide, and another zero could have counted. Its energy hasn't been tested against measurement."], "values": {"unscreened_plasma_energy_of_free_electrons_eV": 3.75, "least_unscreened_plasma_energy_over_polarisations_eV": 3.12, "polarisation_of_plasmon_and_onset": "across c", "lowest_plasmon_eV": 13.49, "interband_onset_eV": null, "reflectance_percent": {"450 nm": 57, "550 nm": 52, "633 nm": 53, "650 nm": 54}, "permittivity_at_633_nm": {"ε1": 2.2, "ε2": 22}, "dip_in_reflectance": {"wavelength_nm": 570, "reflectance_percent": 52}, "interband_ε2": {"0.5 eV": 60, "0.75 eV": 32, "1 eV": 24, "1.25 eV": 27, "1.5 eV": 30, "2 eV": 22, "3 eV": 14, "5 eV": 8.6}, "colour_CIELAB": {"L*": 78, "a*": 1, "b*": -3, "C*": 4}, "sunlight_absorbed_by_an_opaque_piece_percent": 43, "daylight_through_a_10_nm_film_percent": 20, "width_of_hyperbolic_range_eV": 0.0, "absorption_of_a_small_sphere_in_water_um2_per_um3": {"400 to 700 nm": 13, "700 to 1350 nm": 4.7}, "mean_interband_ε2_from_800_to_2500_nm": 31}, "structure": {"cell": {"a": 3.461, "c": 23.903}, "sites": [["Zr", "4e", 0, 0, 0.1549], ["Zr", "4e", 0, 0, 0.427], ["Au", "2a", 0, 0, 0], ["Au", "4e", 0, 0, 0.2841]], "relaxed_in": "r²SCAN", "starting_structure": "a calculated one from the Alexandria database"}, "ground_state": {"method": "r²SCAN", "program": "dft", "energy_above_hull_meV_per_atom": 21, "magnetic_order": "none"}, "notes_on_the_results": {"notes": ["The free electrons' plasma energy is 3.75 eV (4.0 across c and 3.1 along c). The plasmon is given for light polarised across c, where the crystal conducts best. That polarisation's ε₁ first rises through zero at 0.88 eV, but with an ε₂ of 21 that is too damped to count as a plasmon. The lowest zero that is sharp, or has little loss, is the plasmon at 13.49 eV.", "Up to 8 eV, the mean ε₂ of the transitions between bands has a local peak of 30 at 1.5 eV. For light polarised across c, the ε₂ of the transitions between bands is already over 1 at 0.3 eV, the lowest energy that is looked at, so no onset is given. A clear window, in which it stays under 1 just above the plasmon, is looked for only where the plasmon lies under 5 eV.", "At 633 nm, depending on the polarisation, it reflects 56% across c and 48% along c, a contrast of 8 points.", "The absorption of a small sphere of it in water has no strong, clear peak between 0.5 and 5 eV, but rises to 53 μm² per μm³ by 5 eV. The sphere's plasmon needs ε₁ near −3.5 and a small ε₂.", "From 1.31 eV to 1.81 eV, ε₁ is negative for one polarisation and positive for another, and that is the widest of several such stretches. But to count as hyperbolic it has to be larger in size than ε₂ in both, and no such range is 0.05 eV wide. Within that stretch it comes nearest at 1.59 eV, where ε is 5.2 + 33i across c and −3.6 + 22i along c."]}, "run_times": {"this_property": ["r²SCAN single point with independent-particle optics (7 atoms, 400 k-points, 62 empty bands): 24 min on 4 vCPUs (AMD EPYC)."]}}